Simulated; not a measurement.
{"formula": "InZrTe2", "space_group": "P-3m1", "property": "relaxed structure and formation energy", "method": {"name": "r²SCAN+rVV10", "program": "dft"}, "notes": ["A learned potential took the relaxation's first steps, and DFT finished it. No distortion of lower symmetry was looked for, except any that an order of spins or orbitals brings, so the crystal may be unstable against one.", "The values with spin–orbit coupling rest on a further run, with no atom moved. All the others leave it out.", "The hull is built from a list of measured and predicted phases of these elements, in the same method. Most of those were relaxed by a learned potential and then loosely by DFT, which in a few left the potential's cell as it was.", "In our tests the cohesive energies of 22 transition metals missed by 0.4 eV per atom on average, and a compound carries its elements' errors in proportion.", "The states at the Fermi level are averaged over about 0.1 eV.", "The formation energy is relative to fcc In, ω-Zr (lower in r²SCAN+rVV10 than its usual form) and trigonal Te.", "Our list of phases has no other structure of this formula, so none was compared."], "values": {"formation_energy_eV_per_atom": -0.736, "energy_above_hull_meV_per_atom": 61, "cohesive_energy_eV_per_atom": 4.14, "band_gap_eV": 0.0, "states_at_fermi_level_per_eV_per_atom": 0.4, "unenhanced_sommerfeld_coefficient_mJ_per_K2_per_mol_of_atoms": 0.95, "density_g_per_cm3": 6.48, "volume_Å3_per_atom": 29.56, "magnetic_order": "none", "formation_energy_with_spin_orbit_eV_per_atom": -0.727, "band_gap_with_spin_orbit_eV": 0.0, "states_at_fermi_level_with_spin_orbit_per_eV_per_atom": 0.4, "dimensions_of_bonding": 3, "is_polar": false, "nearest_neighbours_Å": {"Zr–Te": 2.92, "In–Te": 3.41}, "neighbours": {"In": "6 Te at 3.41 Å", "Zr": "6 Te at 2.92 Å [ZrTe₆ octahedron, angles 86 to 94°]", "Te": "3 Zr at 2.92 Å and 3 In at 3.41 Å"}, "shortest_distances_of_other_pairs_Å": {"In–In": 3.97, "Zr–Zr": 3.97}, "lowest_mixture_of_other_formulas": [{"formula": "ZrTe2", "space_group": "P-3m1", "share_of_atoms": 0.656, "formation_energy_eV_per_atom": -1.057, "structure_is_from": "the Materials Project"}, {"formula": "ZrIn6", "space_group": "P6_3/mmc", "share_of_atoms": 0.219, "formation_energy_eV_per_atom": -0.223, "structure_is_from": "our own calculations"}, {"formula": "InTe", "space_group": "R3m", "share_of_atoms": 0.125, "formation_energy_eV_per_atom": -0.439, "structure_is_by_analogy": true}], "energy_above_that_mixture_meV_per_atom": 61}, "structure": {"cell": {"a": 3.968, "c": 8.674}, "sites": [["In", "1a", 0, 0, 0], ["Zr", "1b", 0, 0, 0.5], ["Te", "2d", "1/3", "2/3", 0.2916]], "relaxed_in": "r²SCAN+rVV10", "before_relaxation": {"source": "a calculated one from the Alexandria database", "space_group": "P-3m1", "cell": {"a": 3.981, "c": 8.797}, "sites": [["In", "1a", 0, 0, 0], ["Zr", "1b", 0, 0, 0.5], ["Te", "2d", "1/3", "2/3", 0.2925]]}}, "notes_on_the_results": {"notes": ["Through its 6 Te, In shares faces with 2 Zr, edges with 6 In, and corners with 12 Zr. Through its 6 Te, Zr shares faces with 2 In, edges with 6 Zr, and corners with 12 In.", "No lower state came from starting with parallel or opposed spins."], "on_the_method": {"known_error": "On compounds with a large volume per atom in our tests, it missed measured formation enthalpies by 0.06 eV per atom and volumes by 1.7% on average. Its competing phases and elements may have used any of our builds. Put on one zero, their energies agreed within 0.13 meV per atom in nine of ten, but about one magnetic run in fifty ended in another state."}}, "run_times": {"relaxation_and_ground_state": ["The learned potential PET-MAD, first guess at the structure, which DFT may not use (4 atoms): 14 s on 4 vCPUs (AMD EPYC).", "r²SCAN+rVV10 single point, 7 runs: from 5 s (4 atoms, 300 k-points, light settings) to 11 s (8 atoms, 150 k-points, spin-polarised, light settings) on 4 vCPUs (AMD EPYC), summing to 60 s.", "r²SCAN+rVV10 single point, 2 runs (8 atoms, 200 k-points, spin-polarised, light settings): 8 to 9 s each on 16 vCPUs (AMD EPYC).", "r²SCAN+rVV10 relaxation (4 atoms, 450 k-points, 5 steps): 17 s on 4 vCPUs (AMD EPYC).", "r²SCAN+rVV10 relaxation (4 atoms, 1,944 k-points, 5 steps): 16 s on 16 vCPUs (AMD EPYC).", "r²SCAN+rVV10 single point with band energies (4 atoms, 450 k-points, bands at 202 k-points): 15 s on 4 vCPUs (AMD EPYC).", "r²SCAN+rVV10 single point with density of states (4 atoms, 1,575 k-points): 10 s on 16 vCPUs (AMD EPYC).", "r²SCAN+rVV10+SOC single point with density of states (4 atoms, 1,575 k-points): 22 s on 16 vCPUs (AMD EPYC).", "Together these used 24 vCPU-minutes."]}}